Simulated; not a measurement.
{"formula": "ThCrB4", "space_group": "Pbam", "property": "orbital make-up of the electronic states", "method": {"name": "r²SCAN, with Löwdin's projections of the states", "program": "our DFT code", "known_error": "In our tests on 61 crystals, our DFT code and VASP agreed within 0.05 eV on a centre and 1 point on a share nine times in ten, but another choice of orbitals often changes a share by 10 to 60% of itself, and typically moves a centre by 0.1 eV, or by 0.3 for an early metal's d and 0.7 for a metal's p."}, "notes": ["Our DFT code projects the states on free atoms' orbitals, made orthogonal by Löwdin's method, and our own script averages over energy, so counts and shares are approximate.", "A shell's centre is the mean energy of the middle 80% of its filled states, over all its element's atoms, and its marks are the means around their 10% and 90% points. Its count includes its share of the bonds, so a formally empty shell has one too.", "Energies are from the Fermi level, and states are counted down to −12 eV, or −17 for Th 6d, Cr 3d and B 2p. A shell may have gaps between its marks, so its centre is a mean and needn't be a level. Weight in a distant band can pull a mark far out, and the centre too.", "Densities of states are of both spins, and are converged to about 5%, except beside narrow peaks and in dips. Those at the Fermi level are averaged over about 0.1 eV, so beside a steep edge they take in its tail.", "The rest of the states lies in shells that aren't named, such as most elements' outer s, or in no orbital, as between the atoms. Most metals' empty p shells aren't projected on, so their neighbours' counts and shares take in part of that weight.", "The d shell of Th is wide enough to take in part of the neighbours' states, so its weight in the filled states and at the Fermi level can be too high.", "The f shell of Th is empty in the free atom, so its count is mixed in from other states, and its weight in the filled states and at the Fermi level depends much on the projection.", "These states are calculated without spin–orbit coupling, which would split Th 5f and Th 6d.", "The remaining notes are on the crystal's structure and ground state.", "r²SCAN can give a metal moments that are too large, or that the real one lacks, and can choose the wrong order."], "structure": {"cell": {"a": 6.061, "b": 11.749, "c": 3.621}, "sites": [["Th", "4g", 0.1245, 0.1506, 0], ["Cr", "4g", 0.1287, 0.4135, 0], ["B", "4h", 0.0247, 0.6872, 0.5], ["B", "4h", 0.1104, 0.5445, 0.5], ["B", "4h", 0.1425, 0.967, 0.5], ["B", "4h", 0.2217, 0.8174, 0.5]], "relaxed_in": "r²SCAN", "starting_structure": "a measured one from the Crystallography Open Database"}, "values": {"filled_shells": {"Th 6d": {"electrons_per_atom": 2.5, "centre_eV": -4.13, "lower_mark_eV": -9.5, "upper_mark_eV": -1.1}, "Th 5f": {"electrons_per_atom": 0.6, "centre_eV": -2.56, "lower_mark_eV": -6.7, "upper_mark_eV": -0.5}, "Cr 3d": {"electrons_per_atom": 4.9, "centre_eV": -2.31, "lower_mark_eV": -5.7, "upper_mark_eV": -0.7}, "B 2p": {"electrons_per_atom": 2.4, "centre_eV": -4.31, "lower_mark_eV": -9.0, "upper_mark_eV": -1.9}}, "states_at_the_fermi_level_per_eV_per_atom": 0.22, "mean_states_per_eV_per_atom_in_ranges_from_the_fermi_level": {"−1.5 to 0 eV": 0.3, "−0.3 to 0 eV": 0.17, "0 to 0.3 eV": 0.32, "0 to 1.5 eV": 0.42}, "shares_at_the_fermi_level_percent": {"Cr 3d": 49, "B 2p": 19, "Th 6d": 17, "Th 5f": 11, "the rest": 4}, "states_at_the_fermi_level_per_eV_per_atom_of_its_element": {"Th 6d": 0.23, "Th 5f": 0.15, "Cr 3d": 0.65, "B 2p": 0.063}}, "ground_state": {"method": "r²SCAN", "program": "our DFT code", "energy_above_hull_meV_per_atom": 0, "magnetic_order": "antiferromagnetic"}, "notes_on_the_results": {"notes": ["Within 1.5 eV of the Fermi level the density of states, per eV and atom and averaged over about 0.1 eV, is highest (0.66) at +1.35 eV. Within 1.5 eV of the Fermi level it is lowest (0.16) at −0.20 eV.", "The remaining notes are on the crystal's structure and ground state.", "An estimate puts this formula's other structure higher. It rests on a stored DFT result in our DFT code's r²SCAN."]}, "run_times": {"this_property": ["Our DFT code, r²SCAN single point with density of states (24 atoms, 180 k-points, 1,188-point k-mesh for the density of states, spin-polarised): 2.1 min on 16 vCPUs (AMD EPYC)."]}}